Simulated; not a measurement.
{"film": "amorphous Ga–Zn oxide (Ga:Zn = 1:5)", "defect": "one added H", "method": "Plane-wave PAW DFT in VASP 6.6.1, with the potentials In_d, Ga_d_GW, Zn, O and H, at 450 eV, in a periodic amorphous cell of about 72 metal atoms, made self-consistent at the one k-point (¼, ¼, ¼). Each run begins with a rough one in PBEsol, which in a charged cell gives a BRMIX warning, as it starts from neutral atoms. Every run is a single point at a structure that r²SCAN relaxed in our DFT code, in a cell that a learned potential had quenched. A defect's structure is a minimum from a search about one site. It needn't be the lowest there, nor its charge the stable one. The cell has one defect for about 100 O, and a uniform background cancels any charge. Its O are matched to the perfect film's by the least movement, which also names any vacant site, and a distance from the defect is from the nearest of that site and its H. r²SCAN and LAK are meta-GGAs, and HSE06 is a screened hybrid. A shift is a core electron's binding energy, as XPS sees it, less its element's mean in the perfect cell. An initial-state shift has no hole, and is that of the depth of r²SCAN's 1s level, for the metals too. A shift with the hole comes from the cost in total energy of taking an electron from one atom's O 1s, In 3d, Ga 2p or Zn 2p shell and out of the cell, while the valence electrons relax, without spin, and the atoms and the other core electrons are held. That cost less the 1s level's depth is set against its mean over eight O, or two atoms of that metal, drawn at random from the perfect cell, and the difference is added to the initial-state shift. A defect's cell is aligned with the perfect one on the levels of the half of the atoms that lie furthest from the defect. The atoms described are any hydroxyl's O, the nearest metal to any H on metal and, where electrons are trapped, the nearby metal or pair of metals whose spheres gain most s electrons in r²SCAN. Beside an H, those must also match the metals that hold the electrons in our DFT code. If that leaves no O or no metal, the most changed one is added, which is that within 4 Å whose 1s level the defect moves most, up or down. In, Ga and Zn count as bonded to O within 2.65, 2.35 and 2.5 Å, and to H within 2.45, 2.2 and 2.25, and H to O within 1.3.", "film's_making": "The film is modelled by 7 cubic, periodic and stoichiometric cells of 150 atoms, with no surface and no hydrogen of their own. A learned potential cooled each from a melt, at 30 K/ps from 1,900 to 700 K, at no pressure. Most compositions were cooled more slowly, but those like this one then tend to crystallise. 1 more of this film's cells was dropped for beginning to crystallise. r²SCAN relaxed the cells to zero pressure, though a cube keeps a shear stress of about 1 GPa, and aged them: it put a vacancy (neutral, and +2) or a proton at each O, or a hydride beside each metal atom, relaxed, undid that and relaxed again, and kept any form that was over 0.04 eV lower with no O–O or metal–metal bond. A wider search can still find lower ones. A sputtered or ALD film isn't made so, and its structure may differ.", "known_errors": "An initial-state shift can have the wrong sign beside a defect: in our first 450 or so defects, r²SCAN's hole added 0.4 to 1.0 eV at a hydroxyl, and took 0.3 to 1.0 eV from a metal with trapped electrons, 0.2 ± 0.1 from a hydride's metal and 0.1 ± 0.2 from an O beside a vacancy. Beside a charged defect that was alone, with no free carriers, the shifts would be roughly 0.2 eV higher for each positive charge and lower for each negative one, which can be 100% of them, and that isn't added. The few drawn atoms leave the zero of the shifts with a hole unsure by about 0.04 eV, or 8% of a shift of 0.5 eV. In five defects' cells, a cutoff of 600 eV or four k-points moved r²SCAN's shifts by at most 0.01 eV, or 2% of their mean size. Between gases, such shifts were within about 5% of those of PySCF with all electrons, though each metal had only two or three gases. No larger cell was tried, and no second code has repeated a film.", "lab_check": "Against hydroxyls' measured O 1s shifts in eight crystalline hydroxides and oxyhydroxides, r²SCAN's were 14% (0.16 eV) off on average, mostly too small, which passes our bar of 25%. LAK's and HSE06's were 12% off. In amorphous InGaZnO₄, ZnGa₂O₄ and ZnAl₂O₄, seven separations of O 1s from a metal's line, less the same in that metal's own oxide, were 92% (0.23 eV) off in r²SCAN, which misses that bar, though the sources themselves scatter by 0.1 to 0.3 eV. The shifts of metal–metal bonds in GaSe and InSe had the right sign and were 33% too small, but are too few for a test. No shift at a vacancy or a hydride was checked.", "series": "XPS shifts: added H atoms in amorphous Ga–Zn oxide (Ga:Zn = 1:5)", "cell": {"name": "cell 3, site 146", "atoms_with_no_defect": "Ga12 Zn60 O78", "side_Å": 12.41, "film's_density_g/cm³": 5.27}, "charge": "−1", "hydrogen_is": "H on metal", "atoms_within_4_Å_of_the_defect_or_described_below,_by_their_numbers_in_this_cell,_xyz_in_Å": "H 150: 0.00 0.00 0.00; Zn 50: -0.67 -1.30 -1.01; Zn 66: 1.35 0.60 0.99; O 100: 0.23 -0.38 -2.54; O 93: 0.30 2.35 1.05; O 147: 0.28 -0.18 2.60; Zn 42: 0.15 -1.94 1.78; O 145: 0.35 -2.68 0.02; Zn 17: -1.00 1.29 2.26; Zn 12: -2.59 0.87 -0.58; Zn 60: -0.16 2.72 -0.85; O 108: -2.60 -1.13 -0.42; O 146: 2.76 0.63 -0.48; Zn 27: 1.73 0.75 -2.20; O 135: -2.73 0.76 1.37; O 74: -1.61 2.00 -1.87; O 140: 1.65 2.71 -1.74; Ga 8: -3.06 -1.32 1.45; Zn 34: -0.80 1.08 -3.42; O 102: -1.75 -2.18 2.40; Zn 25: 2.04 -3.05 -0.76; O 105: 2.85 0.58 2.37; O 129: -1.22 -2.75 -2.51", "about_this_form": ["This form came from a search for H on metal, which usually isn't the lowest at this charge: in r²SCAN a hydroxyl beside a metal–metal bond is often lower."], "atoms": [{"line": "O 1s of atom 147", "is": "the most changed O within 4 Å", "neighbours_(and_how_many_O_each_metal_has)": "Zn at 1.94 Å (4 O), Zn at 1.95 Å (4 O), Zn at 1.97 Å (4 O), Zn at 2.09 Å (4 O)", "from_the_defect_Å": 2.63, "in_the_perfect_film": "Zn at 1.95 Å (5 O), Zn at 1.98 Å (4 O), Zn at 1.99 Å (4 O), Zn at 2.02 Å (4 O)", "moved_from_there_Å": 0.21, "initial-state_shift_in_r²SCAN_eV": -0.61, "of_which_the_change_from_the_perfect_film_eV": -0.37, "shift_with_the_hole_eV": {"r²SCAN": -0.77, "LAK": -0.82, "HSE06": -0.84}}, {"line": "Zn 2p of atom 50", "is": "the nearest metal to an H on metal", "neighbours": "O at 2.00, 2.01, 2.02 and 2.16 Å; H at 1.77 Å; nearest metal Zn at 2.92 Å", "from_the_defect_Å": 1.77, "in_the_perfect_film": "O at 1.93, 1.93, 1.98 and 2.01 Å; nearest metal Zn at 2.83 Å", "moved_from_there_Å": 0.28, "initial-state_shift_in_r²SCAN_eV": -0.16, "of_which_the_change_from_the_perfect_film_eV": -0.05, "shift_with_the_hole_eV": {"r²SCAN": -0.49, "LAK": -0.46, "HSE06": -0.52}}], "other_atoms_within_4_Å": {"columns": "the atom (and its neighbours), its distance from the defect in Å, its initial-state shift in r²SCAN, and the change in that from the perfect film, in eV", "rows": ["Zn 66 (4 O and 1 H, was 4 O) 1.78 -0.08 -0.08", "O 100 (Zn4) 2.58 -0.13 -0.33", "O 93 (Zn4) 2.59 -0.41 -0.28", "Zn 42 (4 O, was 5 O) 2.64 -0.02 0.11", "O 145 (Zn4) 2.70 -0.32 -0.16", "Zn 17 (4 O) 2.78 -0.56 -0.10", "Zn 12 (4 O) 2.79 0.39 -0.10", "Zn 60 (4 O) 2.86 -0.34 -0.06", "O 108 (GaZn3) 2.86 -0.09 -0.26", "O 146 (GaZn3) 2.88 0.01 -0.24", "Zn 27 (4 O) 2.89 -0.05 -0.09", "O 135 (GaZn3) 3.15 0.14 -0.12", "O 74 (Zn4) 3.18 0.21 -0.09", "O 140 (GaZn3) 3.62 -0.27 -0.07", "Ga 8 (5 O) 3.64 0.06 -0.09", "Zn 34 (4 O) 3.67 -0.37 -0.13", "O 102 (Ga2Zn) 3.69 -0.08 -0.10", "Zn 25 (4 O) 3.75 -0.26 0.01", "O 105 (Zn4) 3.75 -0.33 -0.06", "O 129 (Zn5) 3.92 -0.42 -0.14"]}, "initial-state_shifts_in_r²SCAN_of_the_cell's_78_O": {"mean_change_from_the_perfect_film_of_the_12_within_4_Å_eV": -0.18, "greatest_eV": {"here": 0.76, "at_the_same_sites_in_the_perfect_film": 0.77}, "number_over_+0.8_eV": {"here": 0, "at_the_same_sites_in_the_perfect_film": 0}}, "rough_addition_to_the_shifts_beside_the_defect_if_it_were_alone,_with_no_background_or_free_carriers,_as_a_point_charge_in_the_film's_calculated_static_permittivity_eV": -0.24, "mean_seconds_for_one_hole_on_16_vCPUs,_with_the_last_two_starting_from_r²SCAN's_orbitals": {"the start in PBEsol": 180, "r²SCAN": 242, "LAK": 305, "HSE06": 2312}, "run_times": ["r²SCAN ground state, with core levels and field gradients, in VASP, 2 runs (150 to 151 atoms): 329 to 535 s each on 16 vCPUs (AMD EPYC).", "single points with a core hole in r²SCAN, then LAK, then HSE06, in VASP, 2 runs (151 atoms): 2,717 to 3,369 s each on 16 vCPUs (AMD EPYC, Intel Xeon).", "LAK ground state, with core levels and field gradients, in VASP (151 atoms): 325 s on 16 vCPUs (AMD EPYC).", "HSE06 ground state, with core levels and field gradients, in VASP (151 atoms): 2,441 s on 16 vCPUs (AMD EPYC)."]}